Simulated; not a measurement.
{"formula": "Cd5TeS4", "space_group": "R3m", "property": "surface energy and band edges", "of": {"face": "(0 1 -1 20)", "terminations": ["Cd5TeS4, with Cd5TeS4 at 2.12 Å beneath it as cut", "Cd5TeS4, with Cd5TeS4 at 2.12 Å beneath it as cut"]}, "method": {"name": "r²SCAN+rVV10 on a slab, with HSE06 for the band edges that are marked so", "program": "dft", "known_error": "In our tests on ten faces, ionisation energies were on average 0.4 eV off in HSE06 and 0.8 in r²SCAN, and up to 1.1 and 1.7 too low (MgO), and seven faces' affinities 0.3 and 0.4 eV off on average, and up to 0.9 and 1.2; the surface energy is untested."}, "notes": ["The cut breaks 6.3 Cd–S (2.52 to 2.56 Å) and 1.6 Cd–Te (2.74 to 2.81 Å) bonds per nm², for the two new faces together.", "The slab's two sides end in the same planes, but their atoms may lie differently, so its energy and stress are their means, and any pair of numbers has one for each.", "The slab is bare and stoichiometric. A learned potential (PET-OMat) chose its cut and starting positions, from which r²SCAN+rVV10 relaxed it, with its middle held. A reconstruction may have been missed.", "The remaining notes are on the crystal's structure and ground state.", "With spin–orbit coupling a gap in r²SCAN+rVV10 is usually too narrow, so it needn't be nearer the real one than the gap without."], "caution": "Some of these results are doubtful; see the notes after them.", "structure": {"cell": {"a": 4.226, "c": 51.896}, "sites": [["Cd", "3a", 0, 0, 0], ["Cd", "3a", 0, 0, 0.1909], ["Cd", "3a", 0, 0, 0.3966], ["Cd", "3a", 0, 0, 0.5883], ["Cd", "3a", 0, 0, 0.7938], ["Te", "3a", 0, 0, 0.6425], ["S", "3a", 0, 0, 0.0485], ["S", "3a", 0, 0, 0.2399], ["S", "3a", 0, 0, 0.4456], ["S", "3a", 0, 0, 0.8427]], "relaxed_in": "r²SCAN+rVV10", "starting_structure": "a calculated one from the Alexandria database", "slab": {"atoms": 80, "thickness_A": 16.9, "surface_cell": {"a": 4.23, "b": 29.91, "gamma": 90.0}}}, "values": {"mean_surface_energy_J_per_m2": 0.48, "ionisation_energy_eV": [5.0, 4.99], "electron_affinity_eV": [4.85, 4.84], "ionisation_energy_hse06_eV": [5.21, 5.2], "electron_affinity_hse06_eV": [4.59, 4.58], "mean_tensile_surface_stress_averaged_over_directions_N_per_m": 0.2, "outer_atoms_move_out_from_slab_middle_A": [{"Cd": {"least": -0.77, "greatest": -0.23}, "S": {"least": -0.06, "greatest": 0.18}, "Te": 0.4}, {"Cd": {"least": -0.58, "greatest": -0.44}, "S": {"least": -0.06, "greatest": 0.09}, "Te": 0.54}]}, "ground_state": {"method": "r²SCAN+rVV10", "program": "dft", "energy_above_hull_meV_per_atom": 33, "magnetic_order": "none"}, "notes_on_the_results": {"notes": ["Relaxing moves Cd atoms by up to 1.2 Å, so the values are of a face that has rearranged, and may no longer end as it was cut.", "The values leave out spin–orbit coupling, which takes the crystal's gap from 0.15 to 0.00 eV, and can move both band edges. If it inverts the bands, the real face may have states that cross the gap.", "The remaining notes are on the crystal's structure and ground state.", "Another structure of this formula, one from the Materials Project in space group I-4m2, lies 10 meV per atom below the crystal.", "In r²SCAN+rVV10, a gap as narrow as this crystal's is often half the real one, or less."]}, "run_times": {"this_property": ["The learned potential PET-OMat, first guess at the structure, which DFT may not use (10 atoms): 8 s on 4 vCPUs (Intel Xeon).", "The learned potential PET-OMat, screening and relaxations of candidate slabs, 3 runs (at most 128 atoms): from 46 s (1 face) to 5.6 min (15 faces) on 16 vCPUs (AMD EPYC), summing to 7.9 min.", "r²SCAN+rVV10 relaxation in a fixed cell, 7 runs (cell with vacuum): from 61 s (50 atoms, 6 k-points, 4 steps) to 4.2 min (80 atoms, 15 k-points, 4 steps) on 16 vCPUs (AMD EPYC), summing to 17 min.", "r²SCAN+rVV10 single point, 17 runs: from 12 s (10 atoms, 112 k-points) to 5.5 min (80 atoms, 32 k-points, cell with vacuum) on 16 vCPUs, summing to 29 min.", "r²SCAN+rVV10 single point, 2 runs (10 atoms): 30 s (128 k-points) and 44 s (136 k-points) on 4 vCPUs (AMD EPYC).", "r²SCAN+rVV10 single point (160 atoms, 16 k-points, cell with vacuum): 10 min on 32 vCPUs (AMD EPYC).", "r²SCAN+rVV10 single point with band energies, 3 runs (80 atoms, cell with vacuum): from 3.6 min (7 k-points, bands at 15 k-points) to 8.4 min (32 k-points, bands at 17 k-points) on 16 vCPUs (AMD EPYC), summing to 16 min.", "r²SCAN+rVV10 single point with band energies, 2 runs (10 atoms, bands at 1 k-point): 13 s (64 k-points) and 16 s (100 k-points) on 4 vCPUs (AMD EPYC).", "HSE06 single point, 4 runs: from 24 s (10 atoms, 64 k-points) to 10 min (50 atoms, 6 k-points, cell with vacuum) on 16 vCPUs (AMD EPYC), summing to 18 min.", "HSE06 single point with band energies (10 atoms, 64 k-points, bands at 3 k-points): 55 s on 16 vCPUs (AMD EPYC).", "Together these used 29 vCPU-hours.", "These runs were for 4 cuts of its faces together."]}}